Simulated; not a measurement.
{"formula": "RbTl2BSe3", "space_group": "P2_1/m", "property": "band gap", "method": {"name": "HSE06, without phonons or spin–orbit coupling, but for the values that name the coupling", "program": "dft", "known_error": "In our tests on 56 compounds of Tl, Pb or Bi, HSE06 without spin–orbit coupling missed the measured gap by 0.5 eV on average, and was usually too wide."}, "notes": ["The change that spin–orbit coupling makes to the gap is from HSE06 made self-consistent with it.", "In our tests on 16 gaps under 4 eV, HSE06 with the coupling was 0.2 eV narrower than measured on average, and it can be 1 eV narrower in an ionic crystal.", "Coordinates of k are in the reciprocal axes of the conventional cell."], "structure": {"cell": {"a": 5.662, "b": 10.118, "c": 6.98, "beta": 95.5}, "sites": [["Rb", "2e", 0.2175, 0.25, 0.0457], ["Tl", "4f", 0.2563, 0.5464, 0.6526], ["B", "2e", 0.6051, 0.25, 0.7292], ["Se", "2e", 0.3252, 0.25, 0.5388], ["Se", "4f", 0.2671, 0.5817, 0.1732]], "relaxed_in": "r²SCAN+rVV10", "starting_structure": "a calculated one, made by putting other elements into a structure from the Materials Project or the Crystallography Open Database and relaxing it with the learned potential PET-OMat"}, "values": {"band_gap_eV": 1.7, "gap_type": "direct", "valence_top_at": "zone-boundary point k = (0, 0, 0.5)", "conduction_bottom_at": "zone-boundary point k = (0, 0, 0.5)", "least_direct_gap_eV": 1.7, "band_gap_with_spin_orbit_eV": 1.47, "least_direct_gap_with_spin_orbit_eV": 1.47}, "ground_state": {"method": "r²SCAN+rVV10", "program": "dft", "energy_above_hull_meV_per_atom": 5, "band_gap_eV": 1.42, "band_gap_with_spin_orbit_eV": 1.2, "magnetic_order": "none"}, "run_times": {"this_property": ["HSE06 single point with band energies (14 atoms, 40 k-points, bands at 4 k-points): 27 s on 32 vCPUs (Intel Xeon).", "HSE06 single point (14 atoms, 12 k-points): 13 s on 16 vCPUs (Intel Xeon).", "HSE06+SOC single point (14 atoms, 12 k-points): 67 s on 16 vCPUs (Intel Xeon).", "Together these used 36 vCPU-minutes."]}}